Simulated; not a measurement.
{"formula": "Rb4Np3PuO12", "space_group": "Fmmm", "property": "effective masses", "method": {"name": "r²SCAN without spin–orbit coupling or phonons, as the bare bands' conductivity masses, averaged over each edge's carriers at 300 K", "program": "The DFT code and BoltzTraP2 26.3.1"}, "notes": ["A carrier's mass is the harmonic mean over directions.", "The distance to the next band is the least at one k-point, among the states within 0.1 eV of the edge.", "The moments are held in their order, which a real crystal may have lost at 300 K. Another order, even of nearly the same energy, can halve or double a heavy mass.", "Values are capped at 50 mₑ. A heavier mass is only rough, and the interpolation's noise can make it far too light.", "The calculated cell is nearly 8 copies of a smaller one. That folds the bands, so the next band can be the same one, brought from another wavevector.", "In reality an actinide's 5f bands are much changed by spin–orbit coupling and by correlation, which are left out, so the figures for any edge that is made of them are only a rough guide.", "The remaining notes are on the crystal's structure and ground state.", "A partly filled 5f shell has several states in r²SCAN, and a calculation can end in one that is up to 0.1 eV per atom above the lowest, with another gap and another ranking of the magnetic orders. An order of the 5f electrons can distort a crystal far more here than it really does: in our tests it strained a cubic one by 3.5%.", "The ground state's moments on neptunium and plutonium are the spins alone, without the orbital moments that spin–orbit coupling brings. The real moments on neptunium and plutonium, and their order, may be quite different, or they may vanish.", "r²SCAN puts the filled 5f levels of neptunium and plutonium too high and the empty ones too low, so the real gap may be much wider than r²SCAN's, as it was by 1.5 to 2 eV in our tests of three dioxides.", "The ground state's band edges weren't searched for again with spin–orbit coupling, so its gap with that may be too wide. The ground state's two gaps alone don't show whether spin–orbit coupling has inverted the bands.", "With spin–orbit coupling a gap in r²SCAN is usually too narrow, unless the bands are inverted, so it needn't be nearer the real one than the gap without.", "r²SCAN can choose the wrong magnetic order, or give one to a crystal that really has none."], "caution": "Some of these results are doubtful; see the notes after them.", "values": {"electron_mass_mₑ": 4.9, "electron_masses_by_direction_mₑ": {"along a": 2.4, "along c": 9.7, "along b": 11}, "electron_density_of_states_mass_mₑ": 6.1, "effective_density_of_conduction_states_at_300_K_per_cm3": 3.8e+20, "distance_to_the_next_conduction_band_of_its_spin_eV": 0.0, "hole_mass_mₑ": 20, "hole_masses_by_direction_mₑ": {"along b": 14, "along c": 14, "along a": "over 50"}, "hole_density_of_states_mass_mₑ": 17, "effective_density_of_valence_states_at_300_K_per_cm3": 1.8e+21, "distance_to_the_next_valence_band_of_its_spin_eV": 0.0}, "structure": {"cell": {"a": 8.639, "b": 12.206, "c": 12.259}, "sites": [["Rb", "8d", 0.25, 0, 0.25], ["Rb", "8e", 0.25, 0.25, 0], ["Np", "4a", 0, 0, 0], ["Np", "8c", 0, 0.25, 0.25], ["Pu", "4b", 0, 0, 0.5], ["O", "8f", 0.25, 0.25, 0.25], ["O", "8g", 0.2524, 0, 0], ["O", "16m", 0, 0.1314, 0.1308], ["O", "16m", 0, 0.1315, 0.3666]], "relaxed_in": "r²SCAN", "starting_structure": "a calculated one from the Alexandria database"}, "ground_state": {"method": "r²SCAN", "program": "dft", "energy_above_hull_meV_per_atom": 49, "magnetic_order": "antiferromagnetic", "kind_of_order_is_decided_in_this_method": false}, "notes_on_the_results": {"notes": ["Spin–orbit coupling, which is left out, takes much of r²SCAN's gap, so the real masses may be far from these, and even several times lighter.", "Holes: 13.7 mₑ along b, 14.1 along c and 460 along a, with a harmonic mean of 20.5. Their density-of-states mass, with all bands and valleys, is 16.9 mₑ. Two bands of one spin meet at the edge, to within 5 meV.", "The gap of these bands, 0.77 eV, is well under HSE06's, 2.36, so their edges may be other states than the real ones, or have other shapes.", "The remaining notes are on the crystal's structure and ground state.", "The crystal's structure is within 0.1 Å of space group I4/mmm.", "The crystal's relaxation began in space group Im-3m with 20 atoms in the primitive cell, and didn't keep that symmetry.", "The magnetic order is undecided, since the states that were compared may fill their orbitals differently.", "Against the structure on which the magnetic orders were first compared, the lowest one's relaxation shifts atoms by up to 0.11 Å."], "on_the_method": {"known_error": "We have no test on magnets or on bands as narrow as its electrons' and holes', whose masses depend strongly on the functional, and whose real carriers often hop as small polarons."}}, "run_times": {"this_property": ["r²SCAN single point with band energies, 6 runs (40 atoms, 54 k-points, spin-polarised): from 4.7 min (bands at 32 k-points) to 14 min (bands at 160 k-points) on 16 vCPUs (Intel Xeon), summing to 63 min.", "BoltzTraP2, band interpolation and Boltzmann transport (40 atoms, 32 bands, 215 irreducible k-points): 4 s on 4 vCPUs (AMD EPYC).", "Together these used 17 vCPU-hours."]}}